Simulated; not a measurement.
{"formula": "CoGaV3Se8", "space_group": "R3m", "property": "band gap", "method": {"name": "HSE06, without phonons or spin–orbit coupling", "program": "dft", "known_error": "In our tests on 44 magnetic insulators of 3d metals, HSE06 missed the measured gap, mostly an edge of absorption, by 0.7 eV on average, and was usually too wide."}, "notes": ["Whether the gap is direct is judged in the zone of the magnetic cell, which is twice as large as the crystal's primitive cell and folds its bands.", "HSE06 can open a false gap in a magnetic chalcogenide, pnictide or intermetallic compound of V, Cr, Fe, Co or Ni that is really a metal, or make a real gap far too wide: in one of our tests three times the measured one.", "The remaining notes are on the crystal's structure and ground state.", "r²SCAN's large moments can open a gap in a chalcogenide or pnictide of Fe, Co or Ni that is really a metal, as FeSe is, though a real gap may also be over twice as wide.", "r²SCAN can choose the wrong magnetic order, or give one to a crystal that really has none."], "values": {"band_gap_eV": 1.26, "gap_type": "indirect", "least_direct_gap_eV": 1.36}, "structure": {"cell": {"a": 7.258, "c": 17.55}, "sites": [["Co", "3a", 0, 0, 0], ["Ga", "3a", 0, 0, 0.4107], ["V", "9b", 0.1431, 0.8569, 0.8694], ["Se", "3a", 0, 0, 0.2708], ["Se", "3a", 0, 0, 0.7756], ["Se", "9b", 0.1492, 0.8508, 0.1143], ["Se", "9b", 0.1597, 0.8403, 0.6103]], "relaxed_in": "r²SCAN", "starting_structure": "a calculated one, made by putting other elements into a structure from the Materials Project or the Crystallography Open Database and relaxing it with the learned potential PET-OMat"}, "ground_state": {"method": "r²SCAN", "program": "dft", "energy_above_hull_meV_per_atom": 0, "band_gap_eV": 0.66, "magnetic_order": "antiferromagnetic"}, "run_times": {"this_property": ["HSE06 single point with band energies (26 atoms, 16 k-points, bands at 4 k-points, spin-polarised): 2.2 min on 32 vCPUs (AMD EPYC)."]}}